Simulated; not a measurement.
{"formula": "CaCoAgP", "space_group": "P4/nmm", "property": "electric field gradients and quadrupole couplings", "method": {"name": "r²SCAN", "program": "dft", "known_error": "In our tests on 74 crystals, none a known magnet or with a U, 83 quadrupole couplings lay typically 10% from the measured ones, but small ones can be far off, and in four salts with nearly degenerate d orbitals Fe's Mössbauer splittings were mostly 1.6 to 3 times too large."}, "notes": ["The gradients are for atoms at rest. Vzz is the tensor's principal value of largest size. A coupling is the size of eQVzz/h, for the isotope's tabulated quadrupole moment Q (Stone, IAEA, INDC(NDS)-0833, 2021).", "The gradients are those of the magnetic state, whose order, uneven filling of the orbitals or slight distortion can give a site a gradient or an asymmetry that the structure's symmetry forbids. Where it makes a site's atoms differ, the largest is given. An NQR line leaves out the hyperfine field of that order, which would split it.", "The remaining notes are on the crystal's structure and ground state.", "r²SCAN puts the magnetic metals Cr, Fe and Co too low in energy beside many of their compounds, so one that has been made can seem unstable, most of all where that element is among its competing phases.", "r²SCAN can give a metal moments that are too large, or that the real one lacks, and can choose the wrong order."], "caution": "Some of these results are doubtful; see the notes after them.", "values": {"sites": {"Ca": {"Vzz_1e21_V_per_m2": -1.73, "asymmetry": 0.0, "isotope": "43Ca", "quadrupole_coupling_size_MHz": 1.71, "highest_NQR_line_MHz": 0.367}, "Co": {"Vzz_1e21_V_per_m2": -1.5, "asymmetry": 0.01, "Vzz_axis": "along c", "isotope": "59Co", "quadrupole_coupling_size_MHz": 15.2, "highest_NQR_line_MHz": 3.26}, "Ag": {"Vzz_1e21_V_per_m2": 12.0, "asymmetry": 0.0}, "P": {"Vzz_1e21_V_per_m2": 0.13, "asymmetry": 0.0}}}, "structure": {"origin_choice": 2, "cell": {"a": 3.784, "c": 10.29}, "sites": [["Ca", "2c", 0.25, 0.25, 0.2412], ["Co", "2a", 0.75, 0.25, 0], ["Ag", "2b", 0.75, 0.25, 0.5], ["P", "2c", 0.25, 0.25, 0.8884]], "relaxed_in": "r²SCAN", "starting_structure": "a calculated one from the Alexandria database"}, "ground_state": {"method": "r²SCAN", "program": "dft", "energy_above_hull_meV_per_atom": 79, "magnetic_order": "antiferromagnetic", "kind_of_order_is_decided_in_this_method": false}, "notes_on_the_results": {"notes": ["By Löwdin's projections, Co's d orbitals hold 8.00 electrons, and dxy + dx²−y² − (dxz + dyz)/2 − dz² is −0.17, with z along the axis of Vzz. These counts move charge from anions to cations, so they compare only between sites with like neighbours, and to about 0.03 electron. A positive imbalance makes Vzz more positive, but uneven p orbitals, which aren't counted, often outweigh it.", "At Ca, Ag and P, a coarser mesh of k-points may change the gradient by up to a quarter, or by 0.04 × 10²¹ V/m² where it is small.", "The remaining notes are on the crystal's structure and ground state.", "The magnetic order is undecided, since the lowest states are too close to rank with confidence."]}, "run_times": {"this_property": ["r²SCAN single point with electric field gradients, 2 runs (32 atoms, spin-polarised): 49 s (121 k-points) and 2.0 min (196 k-points) on 16 vCPUs (AMD EPYC).", "r²SCAN single point (32 atoms, 196 k-points, spin-polarised): 1.7 min on 16 vCPUs (AMD EPYC).", "Together these used 73 vCPU-minutes."]}}